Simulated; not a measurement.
{"formula": "MoCrAs2", "space_group": "Pmc2_1", "property": "magnetic ground state among collinear orders", "method": {"name": "r²SCAN", "program": "dft", "known_error": "On metals of V to Ni other than oxides and halides in our tests, it told rightly whether a magnet has a net moment or is an antiferromagnet in 82 of 96, made strong magnets' net moments 14% too large on average, and gave moments to 13 of 22 that have no magnetic order. Its competing phases and elements may have used any of our builds. Put on one zero, their energies agreed within 0.13 meV per atom in nine of ten, but about one magnetic run in fifty ended in another state."}, "notes": ["The moments are spins alone, and a site's is that within a sphere whose radius is about 0.4 of its atom's shortest bond.", "A label such as As1 counts that element's sites, in the structure's order.", "The polarisation is averaged over about 0.1 eV.", "Moments that are too large can reverse the polarisation's sign, as they do in iron.", "r²SCAN puts the magnetic metals Cr, Fe and Co too low in energy beside many of their compounds, so one that has been made can seem unstable, most of all where that element is among its competing phases.", "In our tests r²SCAN made most magnetic metals' net moments too large, a few by over half. A weak moment can be several times too large, and even a large one may not be real."], "caution": "Some of these results are doubtful; see the notes after them.", "values": {"magnetic_order": "ferrimagnetic", "kind_of_order_is_decided_in_this_method": true, "net_moment_μB_per_formula_unit": 2.05, "magnetisation_T": 0.37, "site_moments_μB": {"Mo": -0.59, "Cr": 2.75, "As1": -0.12, "As2": -0.04}, "spin_polarisation_at_fermi_level_percent": 40, "list_of_orders": [{"order": "parallel spins on Cr with Mo opposed", "energy_meV_per_magnetic_atom": 0}, {"order": "spins opposed in none of the Cr–Cr pairs at 3.05 Å, none at 3.45 Å and half at 6.37 Å", "energy_meV_per_magnetic_atom": 22}, {"order": "spins opposed in none of the Cr–Cr pairs at 3.05 Å, none at 3.45 Å and all at 6.37 Å", "energy_meV_per_magnetic_atom": 36}, {"order": "spins opposed in all of the Cr–Cr pairs at 3.05 Å, none at 3.45 Å and half at 6.37 Å", "energy_meV_per_magnetic_atom": 70}]}, "structure": {"cell": {"a": 3.455, "b": 6.369, "c": 5.921}, "sites": [["Mo", "2a", 0, 0.0485, 0], ["Cr", "2b", 0.5, 0.4427, 0.0091], ["As", "2a", 0, 0.3308, 0.3031], ["As", "2b", 0.5, 0.181, 0.7058]], "relaxed_in": "r²SCAN", "starting_structure": "a calculated one from the Materials Project"}, "ground_state": {"method": "r²SCAN", "program": "dft", "energy_above_hull_meV_per_atom": 90}, "notes_on_the_results": {"notes": ["By their coarse meshes of k-points, the list's energies can be several meV off.", "This is the lowest state found from 15 collinear starts. The list's distances and energies, per Cr, are from rougher runs with fewer k-points, on the structure relaxed from parallel spins. With the two compared states relaxed and with the full k-points, the best other state of short period whose large spins aren't parallel (spins opposed in none of the pairs at 3.05 Å, none at 3.45 Å and all at 6.37 Å) lies 21 meV per Cr higher. An order that turns over less often, as with two layers up and two down, or unevenly, as with one spin in four, lies closer to parallel spins, at +17.6 meV per Cr with the full k-points, but isn't counted as the best other state. The list leaves out further states, from +81 up.", "The best other state, which lay at +36 meV per Cr in the rougher runs, has relaxed into a structure that differs from the ground state's by a strain of up to 1.8% and shifts of up to 0.03 Å. A start with parallel spins that is relaxed from there reaches no clearly lower form."]}}